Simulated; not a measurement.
{"material": "amorphous Si₂Tb₂O₇ on GaN", "family": "amorphous insulators on GaN and silicon carbide", "design": {"channel": "GaN", "host": "Si", "guest": "Tb", "share": 0.5, "nitrogen": 0}, "what": "one periodic stack of amorphous Si₂Tb₂O₇ and GaN(0001), with two interfaces", "formula": "Ga120Tb20H18N120O79Si20", "method": "Quenched from the melt with the learned potential PET-MAD, and partly relaxed in r²SCAN (our DFT code) with the channel's inner planes held. The barriers use this stack's line-up, HSE06 edges for the channel, and dielectric-dependent PBE0 edges for the vibrating glass. The channel is two mirrored halves, whose backs are capped with hydrogen and face each other across a gap.", "check_against_measurements": {"summary": "Barriers for holes were compared with 18 photoemission values from three groups, mostly of simple oxides on GaN. A change of insulator within one group's values was 0.63 eV off, against 1.03 eV for predicting no change, but among the metal oxides alone it was hardly better than predicting no change. Barriers for electrons failed the same check (1.6 eV off, no better than no change), and oxynitrides, the interface's own dipole and the other properties are unchecked.", "properties": {"barrier for holes": {"bar": "missed, with an error in a change of 0.63 eV, where 0.5 was allowed and predicting no change gives 1.03", "least_change_taken_as_resolved": "0.65 eV"}}, "failed": {"barrier for electrons": "an error in a change of 1.63 eV, against a bar of 0.50 and 1.60 for predicting no change"}}, "known_limit": "Against 12 measured cases on GaN and SiC, ten of this method's conduction edges were within about 0.8 eV, as often high as low. MgO's was about 3 eV too low, and that of an oxide of Al and Ti 1.5 eV too high. So a change in the barrier for electrons between insulators was no better than predicting none. Where our DFT code holds a lanthanide's 4f shell in the core, it uses pslibrary's PAW files with an added f projector. That projector was set by agreement with VASP, so a repeat in VASP isn't wholly independent.", "caveats": ["The learned potential treated Tb as Y. DFT has Tb with its 4f shell in the core, so the edges leave out any 4f levels.", "By our own rule, a cell is partly crystallised if its cations' strongest Bragg peak is over half a perfect crystal's. Glassy ones have 0.15 to 0.4 of it, and some lie between.", "The hybrid's gaps of these glasses can miss those of real films by about 2 eV either way. Silica's is 9.9 eV against a measured 8.9 (Afanas'ev and Stesmans, 2000), and MgO's barriers on GaN are 2.3 eV for holes and 0.1 for electrons, against a measured 1.2 and 2.8 (Supardan and colleagues, 2019)."], "against_photoemission": "This very pair wasn't compared. In the check's SiO₂ on GaN, the barrier for holes is within 0.1 eV of the median of 2 series of measurements (whose values span 1.2 eV). This design may miss by another amount.", "quench_ps": 13.8, "partly_crystallised": false, "strongest_bragg_peak_of_the_cations": 0.195, "barriers_ev": {"electrons": 2.573, "holes": 1.516}, "r2scan_gap_at_one_k_point_ev": 2.425, "largest_force_left_ev_angstrom": 0.076, "structure_from_learned_potential": {"lattice_angstrom": [[9.567, 5.524, 0.0], [-9.567, 5.524, 0.0], [0.0, 0.0, 46.362]], "sites_fractional": [["Ga", 0.0089, 0.5045, 0.6037], ["Ga", 0.1707, 0.8361, 0.6088], ["Ga", 0.0014, 0.9988, 0.6066], ["Ga", 0.1684, 0.3297, 0.6066], ["Ga", 0.3319, 0.6715, 0.6065], ["Ga", 0.3454, 0.1761, 0.6076], ["Ga", 0.5019, 0.5051, 0.6046], ["Ga", 0.6688, 0.8357, 0.6035], ["Ga", 0.5034, 0.0025, 0.5982], ["Ga", 0.6776, 0.3385, 0.6064], ["Ga", 0.8364, 0.6698, 0.6061], ["Ga", 0.8322, 0.1621, 0.6039], ["N", 0.172, 0.6753, 0.5906], ["N", 0.3369, 0.0055, 0.5927], ["N", 0.1722, 0.164, 0.5926], ["N", 0.3317, 0.5017, 0.5924], ["N", 0.5033, 0.8356, 0.5905], ["N", 0.5107, 0.341, 0.5919], ["N", 0.6694, 0.668, 0.5909], ["N", 0.8366, 1.0, 0.5904], ["N", 0.6686, 0.1711, 0.5901], ["N", 0.8402, 0.5058, 0.592], ["N", 0.0041, 0.834, 0.5923], ["N", 0.0013, 0.3306, 0.592], ["Ga", 0.1679, 0.6689, 0.5493], ["Ga", 0.3311, 0.0004, 0.5494], ["Ga", 0.1672, 0.1658, 0.5501], ["Ga", 0.3326, 0.5001, 0.5498], ["Ga", 0.5001, 0.8319, 0.5483], ["Ga", 0.5015, 0.3341, 0.5497], ["Ga", 0.6674, 0.6662, 0.5491], ["Ga", 0.8343, 0.9999, 0.5489], ["Ga", 0.6681, 0.1689, 0.5481], ["Ga", 0.8342, 0.5014, 0.5495], ["Ga", 0.0008, 0.8333, 0.5502], ["Ga", 0.0008, 0.333, 0.5495], ["N", 0.0, 0.5, 0.5354], ["N", 0.1667, 0.8333, 0.5354], ["N", 0.0, 0.0, 0.5354], ["N", 0.1667, 0.3333, 0.5354], ["N", 0.3333, 0.6667, 0.5354], ["N", 0.3333, 0.1667, 0.5354], ["N", 0.5, 0.5, 0.5354], ["N", 0.6667, 0.8333, 0.5354], ["N", 0.5, 0.0, 0.5354], ["N", 0.6667, 0.3333, 0.5354], ["N", 0.8333, 0.6667, 0.5354], ["N", 0.8333, 0.1667, 0.5354], ["Ga", 0.0, 0.5, 0.4931], ["Ga", 0.1667, 0.8333, 0.4931], ["Ga", 0.0, 0.0, 0.4931], ["Ga", 0.1667, 0.3333, 0.4931], ["Ga", 0.3333, 0.6667, 0.4931], ["Ga", 0.3333, 0.1667, 0.4931], ["Ga", 0.5, 0.5, 0.4931], ["Ga", 0.6667, 0.8333, 0.4931], ["Ga", 0.5, 0.0, 0.4931], ["Ga", 0.6667, 0.3333, 0.4931], ["Ga", 0.8333, 0.6667, 0.4931], ["Ga", 0.8333, 0.1667, 0.4931], ["N", 0.1667, 0.6667, 0.4793], ["N", 0.3333, 1.0, 0.4793], ["N", 0.1667, 0.1667, 0.4793], ["N", 0.3333, 0.5, 0.4793], ["N", 0.5, 0.8333, 0.4793], ["N", 0.5, 0.3333, 0.4793], ["N", 0.6667, 0.6667, 0.4793], ["N", 0.8333, 1.0, 0.4793], ["N", 0.6667, 0.1667, 0.4793], ["N", 0.8333, 0.5, 0.4793], ["N", 0.0, 0.8333, 0.4793], ["N", 1.0, 0.3333, 0.4793], ["Ga", 0.1667, 0.6667, 0.4371], ["Ga", 0.3333, 1.0, 0.4371], ["Ga", 0.1667, 0.1667, 0.4371], ["Ga", 0.3333, 0.5, 0.4371], ["Ga", 0.5, 0.8333, 0.4371], ["Ga", 0.5, 0.3333, 0.4371], ["Ga", 0.6667, 0.6667, 0.4371], ["Ga", 0.8333, 1.0, 0.4371], ["Ga", 0.6667, 0.1667, 0.4371], ["Ga", 0.8333, 0.5, 0.4371], ["Ga", 0.0, 0.8333, 0.4371], ["Ga", 1.0, 0.3333, 0.4371], ["N", 0.0, 0.5, 0.4233], ["N", 0.1667, 0.8333, 0.4233], ["N", 0.0, 0.0, 0.4233], ["N", 0.1667, 0.3333, 0.4233], ["N", 0.3333, 0.6667, 0.4233], ["N", 0.3333, 0.1667, 0.4233], ["N", 0.5, 0.5, 0.4233], ["N", 0.6667, 0.8333, 0.4233], ["N", 0.5, 0.0, 0.4233], ["N", 0.6667, 0.3333, 0.4233], ["N", 0.8333, 0.6667, 0.4233], ["N", 0.8333, 0.1667, 0.4233], ["Ga", 0.0, 0.5, 0.3811], ["Ga", 0.1667, 0.8333, 0.3811], ["Ga", 0.0, 0.0, 0.3811], ["Ga", 0.1667, 0.3333, 0.3811], ["Ga", 0.3333, 0.6667, 0.3811], ["Ga", 0.3333, 0.1667, 0.3811], ["Ga", 0.5, 0.5, 0.3811], ["Ga", 0.6667, 0.8333, 0.3811], ["Ga", 0.5, 0.0, 0.3811], ["Ga", 0.6667, 0.3333, 0.3811], ["Ga", 0.8333, 0.6667, 0.3811], ["Ga", 0.8333, 0.1667, 0.3811], ["N", 0.1667, 0.6667, 0.3673], ["N", 0.3333, 1.0, 0.3673], ["N", 0.1667, 0.1667, 0.3673], ["N", 0.3333, 0.5, 0.3673], ["N", 0.5, 0.8333, 0.3673], ["N", 0.5, 0.3333, 0.3673], ["N", 0.6667, 0.6667, 0.3673], ["N", 0.8333, 1.0, 0.3673], ["N", 0.6667, 0.1667, 0.3673], ["N", 0.8333, 0.5, 0.3673], ["N", 0.0, 0.8333, 0.3673], ["N", 1.0, 0.3333, 0.3673], ["H", 0.3333, 1.0, 0.3453], ["H", 0.1667, 0.1667, 0.3453], ["H", 0.3333, 0.5, 0.3453], ["H", 0.5, 0.8333, 0.3453], ["H", 0.6667, 0.6667, 0.3453], ["H", 0.6667, 0.1667, 0.3453], ["H", 0.8333, 0.5, 0.3453], ["H", 0.0, 0.8333, 0.3453], ["H", 1.0, 0.3333, 0.3453], ["Ga", 0.0027, 0.4966, 0.0007], ["Ga", 0.1616, 0.8246, 0.0008], ["Ga", 0.9967, 0.9982, 0.0016], ["Ga", 0.1674, 0.3282, 0.0031], ["Ga", 0.3362, 0.6606, 0.0003], ["Ga", 0.3267, 0.1574, 0.9988], ["Ga", 0.503, 0.4954, 0.9993], ["Ga", 0.6628, 0.8359, 0.9989], ["Ga", 0.496, 0.0013, 0.9986], ["Ga", 0.6711, 0.3334, 0.9963], ["Ga", 0.8324, 0.6693, 0.0005], ["Ga", 0.8324, 0.1652, 0.0019], ["N", 0.1694, 0.6616, 0.0137], ["N", 0.3273, 0.9932, 0.0134], ["N", 0.1662, 0.1608, 0.0157], ["N", 0.3365, 0.4956, 0.0146], ["N", 0.4968, 0.8344, 0.0133], ["N", 0.4997, 0.3239, 0.0118], ["N", 0.665, 0.6693, 0.013], ["N", 0.8284, 0.9965, 0.014], ["N", 0.6639, 0.1668, 0.0134], ["N", 0.8334, 0.5005, 0.0127], ["N", 0.9995, 0.8323, 0.0145], ["N", 0.0007, 0.3296, 0.0152], ["Ga", 0.1674, 0.6659, 0.056], ["Ga", 0.3329, 0.9995, 0.0556], ["Ga", 0.1673, 0.1657, 0.0568], ["Ga", 0.3344, 0.4998, 0.0563], ["Ga", 0.4999, 0.8341, 0.0555], ["Ga", 0.5002, 0.3314, 0.0548], ["Ga", 0.6663, 0.6674, 0.0555], ["Ga", 0.8323, 0.9992, 0.0562], ["Ga", 0.6655, 0.1671, 0.0555], ["Ga", 0.8326, 0.4994, 0.0554], ["Ga", 0.0002, 0.8333, 0.0563], ["Ga", 0.0001, 0.3329, 0.0567], ["N", 0.0, 0.5, 0.0698], ["N", 0.1667, 0.8333, 0.0698], ["N", 0.0, 0.0, 0.0698], ["N", 0.1667, 0.3333, 0.0698], ["N", 0.3333, 0.6667, 0.0698], ["N", 0.3333, 0.1667, 0.0698], ["N", 0.5, 0.5, 0.0698], ["N", 0.6667, 0.8333, 0.0698], ["N", 0.5, 0.0, 0.0698], ["N", 0.6667, 0.3333, 0.0698], ["N", 0.8333, 0.6667, 0.0698], ["N", 0.8333, 0.1667, 0.0698], ["Ga", 0.0, 0.5, 0.112], ["Ga", 0.1667, 0.8333, 0.112], ["Ga", 0.0, 0.0, 0.112], ["Ga", 0.1667, 0.3333, 0.112], ["Ga", 0.3333, 0.6667, 0.112], ["Ga", 0.3333, 0.1667, 0.112], ["Ga", 0.5, 0.5, 0.112], ["Ga", 0.6667, 0.8333, 0.112], ["Ga", 0.5, 0.0, 0.112], ["Ga", 0.6667, 0.3333, 0.112], ["Ga", 0.8333, 0.6667, 0.112], ["Ga", 0.8333, 0.1667, 0.112], ["N", 0.1667, 0.6667, 0.1258], ["N", 0.3333, 1.0, 0.1258], ["N", 0.1667, 0.1667, 0.1258], ["N", 0.3333, 0.5, 0.1258], ["N", 0.5, 0.8333, 0.1258], ["N", 0.5, 0.3333, 0.1258], ["N", 0.6667, 0.6667, 0.1258], ["N", 0.8333, 1.0, 0.1258], ["N", 0.6667, 0.1667, 0.1258], ["N", 0.8333, 0.5, 0.1258], ["N", 0.0, 0.8333, 0.1258], ["N", 1.0, 0.3333, 0.1258], ["Ga", 0.1667, 0.6667, 0.1681], ["Ga", 0.3333, 1.0, 0.1681], ["Ga", 0.1667, 0.1667, 0.1681], ["Ga", 0.3333, 0.5, 0.1681], ["Ga", 0.5, 0.8333, 0.1681], ["Ga", 0.5, 0.3333, 0.1681], ["Ga", 0.6667, 0.6667, 0.1681], ["Ga", 0.8333, 1.0, 0.1681], ["Ga", 0.6667, 0.1667, 0.1681], ["Ga", 0.8333, 0.5, 0.1681], ["Ga", 0.0, 0.8333, 0.1681], ["Ga", 1.0, 0.3333, 0.1681], ["N", 0.0, 0.5, 0.1819], ["N", 0.1667, 0.8333, 0.1819], ["N", 0.0, 0.0, 0.1819], ["N", 0.1667, 0.3333, 0.1819], ["N", 0.3333, 0.6667, 0.1819], ["N", 0.3333, 0.1667, 0.1819], ["N", 0.5, 0.5, 0.1819], ["N", 0.6667, 0.8333, 0.1819], ["N", 0.5, 0.0, 0.1819], ["N", 0.6667, 0.3333, 0.1819], ["N", 0.8333, 0.6667, 0.1819], ["N", 0.8333, 0.1667, 0.1819], ["Ga", 0.0, 0.5, 0.2241], ["Ga", 0.1667, 0.8333, 0.2241], ["Ga", 0.0, 0.0, 0.2241], ["Ga", 0.1667, 0.3333, 0.2241], ["Ga", 0.3333, 0.6667, 0.2241], ["Ga", 0.3333, 0.1667, 0.2241], ["Ga", 0.5, 0.5, 0.2241], ["Ga", 0.6667, 0.8333, 0.2241], ["Ga", 0.5, 0.0, 0.2241], ["Ga", 0.6667, 0.3333, 0.2241], ["Ga", 0.8333, 0.6667, 0.2241], ["Ga", 0.8333, 0.1667, 0.2241], ["N", 0.1667, 0.6667, 0.2379], ["N", 0.3333, 1.0, 0.2379], ["N", 0.1667, 0.1667, 0.2379], ["N", 0.3333, 0.5, 0.2379], ["N", 0.5, 0.8333, 0.2379], ["N", 0.5, 0.3333, 0.2379], ["N", 0.6667, 0.6667, 0.2379], ["N", 0.8333, 1.0, 0.2379], ["N", 0.6667, 0.1667, 0.2379], ["N", 0.8333, 0.5, 0.2379], ["N", 0.0, 0.8333, 0.2379], ["N", 1.0, 0.3333, 0.2379], ["H", 0.3333, 1.0, 0.2599], ["H", 0.1667, 0.1667, 0.2599], ["H", 0.3333, 0.5, 0.2599], ["H", 0.5, 0.8333, 0.2599], ["H", 0.6667, 0.6667, 0.2599], ["H", 0.6667, 0.1667, 0.2599], ["H", 0.8333, 0.5, 0.2599], ["H", 0.0, 0.8333, 0.2599], ["H", 1.0, 0.3333, 0.2599], ["O", 0.0046, 0.4663, 0.962], ["Si", 0.4983, 0.7467, 0.9409], ["O", 0.4135, 0.223, 0.6455], ["O", 0.3512, 0.3464, 0.6885], ["O", 0.9493, 0.9608, 0.6447], ["O", 0.0417, 0.2791, 0.7642], ["O", 0.5668, 0.0872, 0.7861], ["O", 0.4802, 0.0227, 0.9595], ["O", 0.5962, 0.203, 0.8494], ["O", 0.261, 0.0394, 0.8469], ["O", 0.7494, 0.6247, 0.7255], ["O", 0.5344, 0.4846, 0.9612], ["Tb", 0.6509, 0.0561, 0.9295], ["Si", 0.5549, 0.0672, 0.869], ["Tb", 0.4229, 0.6887, 0.8784], ["O", 0.4354, 0.9273, 0.85], ["O", 0.2124, 0.832, 0.882], ["O", 0.1321, 0.7842, 0.961], ["Si", 0.4684, 0.3645, 0.6637], ["Si", 0.1275, 0.8366, 0.76], ["O", 0.7713, 0.8208, 0.6906], ["Si", 0.4091, 0.7178, 0.7359], ["O", 0.4816, 0.6299, 0.7233], ["Tb", 0.0644, 0.2982, 0.8901], ["O", 0.6363, 0.8638, 0.9586], ["O", 0.7436, 0.6281, 0.8788], ["Si", 0.6404, 0.0094, 0.7693], ["Tb", 0.3222, 0.7275, 0.7979], ["Si", 0.6838, 0.2214, 0.7215], ["O", 0.7689, 0.119, 0.6411], ["Tb", 0.1928, 0.8196, 0.6897], ["O", 0.9864, 0.923, 0.8494], ["Si", 0.1249, 0.0652, 0.8401], ["O", 0.0803, 0.0929, 0.8073], ["O", 0.1803, 0.2157, 0.8556], ["O", 0.5873, 0.4394, 0.8397], ["O", 0.6636, 0.1678, 0.6882], ["O", 0.263, 0.6265, 0.8455], ["O", 0.1838, 0.9644, 0.7362], ["Tb", 0.1146, 0.3105, 0.8083], ["O", 0.3328, 0.4237, 0.8028], ["O", 0.8198, 0.1856, 0.9628], ["O", 0.817, 0.3792, 0.7234], ["O", 0.7268, 0.3574, 0.955], ["Si", 0.1911, 0.31, 0.6784], ["O", 0.1887, 0.7972, 0.8236], ["O", 0.6673, 0.8085, 0.6432], ["O", 0.5472, 0.2282, 0.7323], ["O", 0.1881, 0.862, 0.6473], ["O", 0.0588, 0.5877, 0.6945], ["Si", 0.8518, 0.7906, 0.7178], ["Si", 0.6651, 0.6064, 0.8474], ["O", 0.0415, 0.6705, 0.7545], ["Si", 0.8682, 0.341, 0.9473], ["O", 0.0684, 0.5317, 0.6408], ["O", 0.2714, 0.1166, 0.9587], ["Si", 0.4039, 0.3488, 0.7865], ["Tb", 0.9533, 0.6363, 0.8036], ["O", 0.407, 0.2185, 0.8032], ["O", 0.9228, 0.6143, 0.9189], ["O", 0.7456, 0.3508, 0.6446], ["Tb", 0.4787, 0.6854, 0.6739], ["Tb", 0.3896, 0.096, 0.7626], ["O", 0.8422, 0.4271, 0.787], ["Si", 0.8141, 0.8255, 0.6565], ["O", 0.4706, 0.0905, 0.8964], ["Tb", 0.5302, 0.4516, 0.7289], ["O", 0.3804, 0.7861, 0.7073], ["Si", 0.1421, 0.1469, 0.9497], ["Si", 0.7739, 0.2366, 0.6617], ["O", 0.2808, 0.8729, 0.7725], ["Si", 0.9914, 0.7456, 0.9415], ["Tb", 0.3552, 0.431, 0.9312], ["O", 0.1054, 0.5317, 0.8033], ["O", 0.6018, 0.4201, 0.685], ["Tb", 0.644, 0.3103, 0.8072], ["O", 0.8795, 0.2961, 0.9147], ["O", 0.362, 0.7131, 0.6442], ["O", 0.6673, 0.0336, 0.8824], ["O", 0.2745, 0.6183, 0.7559], ["O", 0.534, 0.6552, 0.9185], ["O", 0.9964, 0.0287, 0.9627], ["Tb", 0.8695, 0.8932, 0.8003], ["O", 0.5653, 0.4445, 0.7761], ["O", 0.7046, 0.1055, 0.7402], ["Tb", 0.8336, 0.5477, 0.6882], ["O", 0.4888, 0.5009, 0.6452], ["O", 0.8202, 0.6818, 0.6473], ["O", 0.3723, 0.6385, 0.9617], ["O", 0.203, 0.4651, 0.6836], ["O", 0.2541, 0.4863, 0.8973], ["O", 0.9293, 0.3274, 0.6763], ["Tb", 0.0816, 0.126, 0.7419], ["Tb", 0.431, 0.2644, 0.8655], ["O", 0.0361, 0.369, 0.8476], ["O", 0.7489, 0.9907, 0.7891], ["O", 0.1644, 0.2824, 0.6447], ["O", 0.0592, 0.8783, 0.9196], ["O", 0.3197, 0.2678, 0.7559], ["O", 0.851, 0.703, 0.9609], ["O", 0.9764, 0.7805, 0.7005], ["O", 0.9846, 0.5788, 0.8494], ["O", 0.5131, 0.8432, 0.7607], ["O", 0.5637, 0.6723, 0.8483], ["Si", 0.0964, 0.5323, 0.8396], ["O", 0.4865, 0.3775, 0.9043], ["Tb", 0.6837, 0.5263, 0.9257], ["Tb", 0.9744, 0.7432, 0.8782], ["Tb", 0.0051, 0.4549, 0.7527], ["O", 0.4488, 0.8323, 0.9193], ["O", 0.8917, 0.9045, 0.7433], ["O", 0.789, 0.6822, 0.8219], ["Tb", 0.2996, 0.9488, 0.9274], ["Si", 0.2709, 0.893, 0.8504], ["O", 0.1573, 0.1959, 0.9166], ["Si", 0.0697, 0.4793, 0.6724], ["O", 0.1884, 0.3027, 0.9646], ["O", 0.0291, 0.8495, 0.7846], ["O", 0.0882, 0.1938, 0.7003]]}, "structure_after_r2scan": {"lattice_angstrom": [[9.567, 5.524, 0.0], [-9.567, 5.524, 0.0], [0.0, 0.0, 46.362]], "sites_fractional": [["Ga", 0.0064, 0.5049, 0.6048], ["Ga", 0.1688, 0.8346, 0.6092], ["Ga", 0.9994, 0.9977, 0.6067], ["Ga", 0.1668, 0.3289, 0.606], ["Ga", 0.3317, 0.67, 0.606], ["Ga", 0.3421, 0.174, 0.607], ["Ga", 0.5004, 0.5041, 0.6044], ["Ga", 0.6674, 0.8352, 0.6027], ["Ga", 0.5025, 0.002, 0.5987], ["Ga", 0.6748, 0.3371, 0.6059], ["Ga", 0.8341, 0.6687, 0.6057], ["Ga", 0.8303, 0.1615, 0.604], ["N", 0.1695, 0.6727, 0.591], ["N", 0.3353, 0.004, 0.5926], ["N", 0.1697, 0.1628, 0.5924], ["N", 0.3305, 0.4999, 0.5919], ["N", 0.5017, 0.8352, 0.5902], ["N", 0.5085, 0.3397, 0.5916], ["N", 0.6676, 0.6669, 0.5905], ["N", 0.8359, 0.0004, 0.5903], ["N", 0.6674, 0.1704, 0.5899], ["N", 0.8381, 0.5047, 0.592], ["N", 0.0026, 0.8331, 0.5923], ["N", 0.9998, 0.332, 0.5925], ["Ga", 0.1673, 0.6685, 0.5496], ["Ga", 0.3311, 0.0001, 0.5495], ["Ga", 0.1667, 0.1655, 0.55], ["Ga", 0.3325, 0.4999, 0.5497], ["Ga", 0.4998, 0.8321, 0.5482], ["Ga", 0.5014, 0.3342, 0.5496], ["Ga", 0.6671, 0.6659, 0.5489], ["Ga", 0.8345, 0.0002, 0.5488], ["Ga", 0.6677, 0.1686, 0.5481], ["Ga", 0.8342, 0.5013, 0.5496], ["Ga", 0.0006, 0.8332, 0.5502], ["Ga", 0.0006, 0.3336, 0.5498], ["N", 0.0, 0.5, 0.5354], ["N", 0.1667, 0.8333, 0.5354], ["N", 0.0, 0.0, 0.5354], ["N", 0.1667, 0.3333, 0.5354], ["N", 0.3333, 0.6667, 0.5354], ["N", 0.3333, 0.1667, 0.5354], ["N", 0.5, 0.5, 0.5354], ["N", 0.6667, 0.8333, 0.5354], ["N", 0.5, 0.0, 0.5354], ["N", 0.6667, 0.3333, 0.5354], ["N", 0.8333, 0.6667, 0.5354], ["N", 0.8333, 0.1667, 0.5354], ["Ga", 0.0, 0.5, 0.4931], ["Ga", 0.1667, 0.8333, 0.4931], ["Ga", 0.0, 0.0, 0.4931], ["Ga", 0.1667, 0.3333, 0.4931], ["Ga", 0.3333, 0.6667, 0.4931], ["Ga", 0.3333, 0.1667, 0.4931], ["Ga", 0.5, 0.5, 0.4931], ["Ga", 0.6667, 0.8333, 0.4931], ["Ga", 0.5, 0.0, 0.4931], ["Ga", 0.6667, 0.3333, 0.4931], ["Ga", 0.8333, 0.6667, 0.4931], ["Ga", 0.8333, 0.1667, 0.4931], ["N", 0.1667, 0.6667, 0.4793], ["N", 0.3333, 1.0, 0.4793], ["N", 0.1667, 0.1667, 0.4793], ["N", 0.3333, 0.5, 0.4793], ["N", 0.5, 0.8333, 0.4793], ["N", 0.5, 0.3333, 0.4793], ["N", 0.6667, 0.6667, 0.4793], ["N", 0.8333, 1.0, 0.4793], ["N", 0.6667, 0.1667, 0.4793], ["N", 0.8333, 0.5, 0.4793], ["N", 0.0, 0.8333, 0.4793], ["N", 1.0, 0.3333, 0.4793], ["Ga", 0.1667, 0.6667, 0.4371], ["Ga", 0.3333, 1.0, 0.4371], ["Ga", 0.1667, 0.1667, 0.4371], ["Ga", 0.3333, 0.5, 0.4371], ["Ga", 0.5, 0.8333, 0.4371], ["Ga", 0.5, 0.3333, 0.4371], ["Ga", 0.6667, 0.6667, 0.4371], ["Ga", 0.8333, 1.0, 0.4371], ["Ga", 0.6667, 0.1667, 0.4371], ["Ga", 0.8333, 0.5, 0.4371], ["Ga", 0.0, 0.8333, 0.4371], ["Ga", 1.0, 0.3333, 0.4371], ["N", 0.0, 0.5, 0.4233], ["N", 0.1667, 0.8333, 0.4233], ["N", 0.0, 0.0, 0.4233], ["N", 0.1667, 0.3333, 0.4233], ["N", 0.3333, 0.6667, 0.4233], ["N", 0.3333, 0.1667, 0.4233], ["N", 0.5, 0.5, 0.4233], ["N", 0.6667, 0.8333, 0.4233], ["N", 0.5, 0.0, 0.4233], ["N", 0.6667, 0.3333, 0.4233], ["N", 0.8333, 0.6667, 0.4233], ["N", 0.8333, 0.1667, 0.4233], ["Ga", 0.0, 0.5, 0.3811], ["Ga", 0.1667, 0.8333, 0.3811], ["Ga", 0.0, 0.0, 0.3811], ["Ga", 0.1667, 0.3333, 0.3811], ["Ga", 0.3333, 0.6667, 0.3811], ["Ga", 0.3333, 0.1667, 0.3811], ["Ga", 0.5, 0.5, 0.3811], ["Ga", 0.6667, 0.8333, 0.3811], ["Ga", 0.5, 0.0, 0.3811], ["Ga", 0.6667, 0.3333, 0.3811], ["Ga", 0.8333, 0.6667, 0.3811], ["Ga", 0.8333, 0.1667, 0.3811], ["N", 0.1667, 0.6667, 0.3673], ["N", 0.3333, 1.0, 0.3673], ["N", 0.1667, 0.1667, 0.3673], ["N", 0.3333, 0.5, 0.3673], ["N", 0.5, 0.8333, 0.3673], ["N", 0.5, 0.3333, 0.3673], ["N", 0.6667, 0.6667, 0.3673], ["N", 0.8333, 1.0, 0.3673], ["N", 0.6667, 0.1667, 0.3673], ["N", 0.8333, 0.5, 0.3673], ["N", 0.0, 0.8333, 0.3673], ["N", 1.0, 0.3333, 0.3673], ["H", 0.3333, 1.0, 0.3453], ["H", 0.1667, 0.1667, 0.3453], ["H", 0.3333, 0.5, 0.3453], ["H", 0.5, 0.8333, 0.3453], ["H", 0.6667, 0.6667, 0.3453], ["H", 0.6667, 0.1667, 0.3453], ["H", 0.8333, 0.5, 0.3453], ["H", 0.0, 0.8333, 0.3453], ["H", 1.0, 0.3333, 0.3453], ["Ga", 0.0019, 0.4979, 0.0006], ["Ga", 0.1609, 0.8258, 0.0009], ["Ga", 0.9963, 0.9996, 0.0015], ["Ga", 0.1669, 0.3297, 0.0031], ["Ga", 0.3357, 0.6623, 0.0005], ["Ga", 0.3261, 0.1588, 0.9987], ["Ga", 0.5026, 0.4972, 0.9994], ["Ga", 0.662, 0.8375, 0.9987], ["Ga", 0.4955, 0.003, 0.9985], ["Ga", 0.6701, 0.3343, 0.9966], ["Ga", 0.8318, 0.6707, 0.0006], ["Ga", 0.8322, 0.1667, 0.0017], ["N", 0.1686, 0.6629, 0.0137], ["N", 0.3265, 0.9946, 0.0134], ["N", 0.166, 0.1623, 0.0157], ["N", 0.3361, 0.4971, 0.0145], ["N", 0.4966, 0.836, 0.0134], ["N", 0.4991, 0.3253, 0.0119], ["N", 0.6648, 0.6711, 0.0131], ["N", 0.828, 0.998, 0.0139], ["N", 0.6639, 0.168, 0.0135], ["N", 0.8329, 0.5017, 0.0128], ["N", 0.9991, 0.8338, 0.0145], ["N", 0.0003, 0.3311, 0.0151], ["Ga", 0.1673, 0.6661, 0.056], ["Ga", 0.3327, 0.9997, 0.0556], ["Ga", 0.1672, 0.1659, 0.0567], ["Ga", 0.3343, 0.4999, 0.0562], ["Ga", 0.4998, 0.8344, 0.0555], ["Ga", 0.5, 0.3315, 0.0548], ["Ga", 0.6662, 0.6678, 0.0555], ["Ga", 0.8321, 0.9993, 0.0561], ["Ga", 0.6654, 0.1672, 0.0555], ["Ga", 0.8325, 0.4996, 0.0554], ["Ga", 0.0001, 0.8336, 0.0563], ["Ga", 0.0, 0.333, 0.0567], ["N", 0.0, 0.5, 0.0698], ["N", 0.1667, 0.8333, 0.0698], ["N", 0.0, 0.0, 0.0698], ["N", 0.1667, 0.3333, 0.0698], ["N", 0.3333, 0.6667, 0.0698], ["N", 0.3333, 0.1667, 0.0698], ["N", 0.5, 0.5, 0.0698], ["N", 0.6667, 0.8333, 0.0698], ["N", 0.5, 0.0, 0.0698], ["N", 0.6667, 0.3333, 0.0698], ["N", 0.8333, 0.6667, 0.0698], ["N", 0.8333, 0.1667, 0.0698], ["Ga", 0.0, 0.5, 0.112], ["Ga", 0.1667, 0.8333, 0.112], ["Ga", 0.0, 0.0, 0.112], ["Ga", 0.1667, 0.3333, 0.112], ["Ga", 0.3333, 0.6667, 0.112], ["Ga", 0.3333, 0.1667, 0.112], ["Ga", 0.5, 0.5, 0.112], ["Ga", 0.6667, 0.8333, 0.112], ["Ga", 0.5, 0.0, 0.112], ["Ga", 0.6667, 0.3333, 0.112], ["Ga", 0.8333, 0.6667, 0.112], ["Ga", 0.8333, 0.1667, 0.112], ["N", 0.1667, 0.6667, 0.1258], ["N", 0.3333, 1.0, 0.1258], ["N", 0.1667, 0.1667, 0.1258], ["N", 0.3333, 0.5, 0.1258], ["N", 0.5, 0.8333, 0.1258], ["N", 0.5, 0.3333, 0.1258], ["N", 0.6667, 0.6667, 0.1258], ["N", 0.8333, 1.0, 0.1258], ["N", 0.6667, 0.1667, 0.1258], ["N", 0.8333, 0.5, 0.1258], ["N", 0.0, 0.8333, 0.1258], ["N", 1.0, 0.3333, 0.1258], ["Ga", 0.1667, 0.6667, 0.1681], ["Ga", 0.3333, 1.0, 0.1681], ["Ga", 0.1667, 0.1667, 0.1681], ["Ga", 0.3333, 0.5, 0.1681], ["Ga", 0.5, 0.8333, 0.1681], ["Ga", 0.5, 0.3333, 0.1681], ["Ga", 0.6667, 0.6667, 0.1681], ["Ga", 0.8333, 1.0, 0.1681], ["Ga", 0.6667, 0.1667, 0.1681], ["Ga", 0.8333, 0.5, 0.1681], ["Ga", 0.0, 0.8333, 0.1681], ["Ga", 1.0, 0.3333, 0.1681], ["N", 0.0, 0.5, 0.1819], ["N", 0.1667, 0.8333, 0.1819], ["N", 0.0, 0.0, 0.1819], ["N", 0.1667, 0.3333, 0.1819], ["N", 0.3333, 0.6667, 0.1819], ["N", 0.3333, 0.1667, 0.1819], ["N", 0.5, 0.5, 0.1819], ["N", 0.6667, 0.8333, 0.1819], ["N", 0.5, 0.0, 0.1819], ["N", 0.6667, 0.3333, 0.1819], ["N", 0.8333, 0.6667, 0.1819], ["N", 0.8333, 0.1667, 0.1819], ["Ga", 0.0, 0.5, 0.2241], ["Ga", 0.1667, 0.8333, 0.2241], ["Ga", 0.0, 0.0, 0.2241], ["Ga", 0.1667, 0.3333, 0.2241], ["Ga", 0.3333, 0.6667, 0.2241], ["Ga", 0.3333, 0.1667, 0.2241], ["Ga", 0.5, 0.5, 0.2241], ["Ga", 0.6667, 0.8333, 0.2241], ["Ga", 0.5, 0.0, 0.2241], ["Ga", 0.6667, 0.3333, 0.2241], ["Ga", 0.8333, 0.6667, 0.2241], ["Ga", 0.8333, 0.1667, 0.2241], ["N", 0.1667, 0.6667, 0.2379], ["N", 0.3333, 1.0, 0.2379], ["N", 0.1667, 0.1667, 0.2379], ["N", 0.3333, 0.5, 0.2379], ["N", 0.5, 0.8333, 0.2379], ["N", 0.5, 0.3333, 0.2379], ["N", 0.6667, 0.6667, 0.2379], ["N", 0.8333, 1.0, 0.2379], ["N", 0.6667, 0.1667, 0.2379], ["N", 0.8333, 0.5, 0.2379], ["N", 0.0, 0.8333, 0.2379], ["N", 1.0, 0.3333, 0.2379], ["H", 0.3333, 1.0, 0.2599], ["H", 0.1667, 0.1667, 0.2599], ["H", 0.3333, 0.5, 0.2599], ["H", 0.5, 0.8333, 0.2599], ["H", 0.6667, 0.6667, 0.2599], ["H", 0.6667, 0.1667, 0.2599], ["H", 0.8333, 0.5, 0.2599], ["H", 0.0, 0.8333, 0.2599], ["H", 1.0, 0.3333, 0.2599], ["O", 0.0019, 0.4697, 0.9618], ["Si", 0.4949, 0.7508, 0.9409], ["O", 0.4023, 0.2206, 0.6448], ["O", 0.3389, 0.3441, 0.6876], ["O", 0.944, 0.9572, 0.6445], ["O", 0.0261, 0.2801, 0.7633], ["O", 0.5494, 0.0829, 0.7855], ["O", 0.4783, 0.0269, 0.9597], ["O", 0.5888, 0.2049, 0.8491], ["O", 0.2511, 0.0407, 0.8475], ["O", 0.7339, 0.6182, 0.724], ["O", 0.533, 0.4894, 0.9614], ["Tb", 0.6479, 0.0615, 0.9291], ["Si", 0.5501, 0.0703, 0.8687], ["Tb", 0.4148, 0.695, 0.8783], ["O", 0.4288, 0.9312, 0.8498], ["O", 0.2087, 0.8338, 0.8822], ["O", 0.1305, 0.787, 0.9611], ["Si", 0.4569, 0.361, 0.6632], ["Si", 0.108, 0.8372, 0.7597], ["O", 0.7565, 0.8135, 0.6895], ["Si", 0.394, 0.7135, 0.7353], ["O", 0.4667, 0.6251, 0.7232], ["Tb", 0.0596, 0.3011, 0.89], ["O", 0.6339, 0.8669, 0.9586], ["O", 0.7365, 0.6268, 0.8797], ["Si", 0.6239, 0.0055, 0.7689], ["Tb", 0.3098, 0.7292, 0.7971], ["Si", 0.6646, 0.2132, 0.7207], ["O", 0.7611, 0.1155, 0.6407], ["Tb", 0.1807, 0.8161, 0.6907], ["O", 0.9775, 0.9331, 0.8508], ["Si", 0.1185, 0.0719, 0.8408], ["O", 0.0707, 0.0975, 0.8082], ["O", 0.1791, 0.2231, 0.8561], ["O", 0.5793, 0.4417, 0.8396], ["O", 0.6502, 0.1584, 0.6874], ["O", 0.2545, 0.6287, 0.8448], ["O", 0.165, 0.9637, 0.7357], ["Tb", 0.1043, 0.316, 0.8069], ["O", 0.3246, 0.4304, 0.8017], ["O", 0.8209, 0.1883, 0.9625], ["O", 0.7951, 0.3721, 0.7224], ["O", 0.7238, 0.3576, 0.9552], ["Si", 0.1788, 0.3072, 0.6777], ["O", 0.1799, 0.8021, 0.8236], ["O", 0.6621, 0.8078, 0.642], ["O", 0.5246, 0.215, 0.7306], ["O", 0.1837, 0.8597, 0.6476], ["O", 0.0467, 0.579, 0.6978], ["Si", 0.8371, 0.7839, 0.7169], ["Si", 0.6574, 0.607, 0.8485], ["O", 0.0196, 0.6719, 0.7542], ["Si", 0.8659, 0.3433, 0.9474], ["O", 0.0418, 0.5379, 0.6433], ["O", 0.2711, 0.1209, 0.9586], ["Si", 0.3904, 0.3484, 0.7862], ["Tb", 0.9415, 0.6364, 0.8036], ["O", 0.3903, 0.2186, 0.8037], ["O", 0.9225, 0.618, 0.9188], ["O", 0.733, 0.3442, 0.6444], ["Tb", 0.4784, 0.6896, 0.6739], ["Tb", 0.3711, 0.094, 0.7628], ["O", 0.8301, 0.4272, 0.786], ["Si", 0.8069, 0.822, 0.6558], ["O", 0.4692, 0.0941, 0.8965], ["Tb", 0.5144, 0.4452, 0.7283], ["O", 0.3692, 0.783, 0.7064], ["Si", 0.1405, 0.1493, 0.9495], ["Si", 0.7626, 0.231, 0.6616], ["O", 0.2614, 0.8686, 0.7713], ["Si", 0.9896, 0.748, 0.9416], ["Tb", 0.3523, 0.4353, 0.9312], ["O", 0.093, 0.5346, 0.8032], ["O", 0.5884, 0.4121, 0.6846], ["Tb", 0.6311, 0.3083, 0.8063], ["O", 0.8736, 0.299, 0.9145], ["O", 0.3522, 0.7031, 0.6437], ["O", 0.6633, 0.0361, 0.8815], ["O", 0.2571, 0.6172, 0.7548], ["O", 0.528, 0.6591, 0.9182], ["O", 0.9961, 0.0294, 0.9626], ["Tb", 0.8582, 0.8976, 0.8036], ["O", 0.5521, 0.4366, 0.7754], ["O", 0.6884, 0.1005, 0.7397], ["Tb", 0.8205, 0.5406, 0.6867], ["O", 0.4824, 0.4992, 0.6447], ["O", 0.8116, 0.6779, 0.6464], ["O", 0.3693, 0.6424, 0.9618], ["O", 0.1899, 0.4614, 0.6827], ["O", 0.2483, 0.4907, 0.8971], ["O", 0.917, 0.3231, 0.6765], ["Tb", 0.0617, 0.1222, 0.7414], ["Tb", 0.4232, 0.2671, 0.8656], ["O", 0.0281, 0.3712, 0.8475], ["O", 0.733, 0.9875, 0.7886], ["O", 0.1534, 0.2801, 0.6439], ["O", 0.0555, 0.8814, 0.9199], ["O", 0.303, 0.2668, 0.7559], ["O", 0.8497, 0.7046, 0.9612], ["O", 0.9615, 0.7743, 0.6993], ["O", 0.9773, 0.5821, 0.8496], ["O", 0.4968, 0.8404, 0.7599], ["O", 0.5581, 0.6749, 0.8494], ["Si", 0.0875, 0.5345, 0.8396], ["O", 0.4819, 0.3793, 0.9047], ["Tb", 0.6817, 0.526, 0.926], ["Tb", 0.9685, 0.748, 0.8782], ["Tb", 0.9894, 0.4567, 0.7507], ["O", 0.4445, 0.8372, 0.9198], ["O", 0.8771, 0.8995, 0.7416], ["O", 0.783, 0.6857, 0.8236], ["Tb", 0.2965, 0.9519, 0.9275], ["Si", 0.264, 0.8959, 0.8504], ["O", 0.1552, 0.198, 0.9164], ["Si", 0.0558, 0.4769, 0.6736], ["O", 0.1846, 0.3045, 0.9644], ["O", 0.0149, 0.854, 0.785], ["O", 0.0748, 0.1895, 0.6991]]}, "definitions": "The barrier for holes is the channel's valence edge less the insulator's, and that for electrons is the insulator's conduction edge less the channel's. By our own rule, the glass's valence edge passes over one filled level for every 20 anions, which in oxides usually puts it 0.2 to 0.7 eV under the highest, and with nitrogen can put it further. Its conduction edge passes over up to as many empty levels that are spread over fewer than ten atoms.", "run_times": ["r²SCAN and HSE06 on the channel's crystal in our DFT code (4 atoms): 11 s on 16 vCPUs (Intel Xeon).", "melt, quench and vibrations of the glass with PET-MAD, 6 runs (110 atoms): 1,655 to 3,302 s each on 4 vCPUs (AMD EPYC).", "r²SCAN relaxation of the glass in our DFT code, 6 runs (110 atoms): 213 to 869 s each on 16 vCPUs (AMD EPYC, Intel Xeon).", "levels of the glass in our DFT code, once with HSE06 and twice with dielectric-dependent PBE0, 6 runs (110 atoms): 219 to 631 s each on 16 vCPUs (AMD EPYC, Intel Xeon).", "melt and quench of the insulator on the channel with PET-MAD, 10 runs (287 atoms): 1,121 to 1,557 s each on 16 vCPUs (AMD EPYC, Intel Xeon).", "r²SCAN relaxation of the stack in our DFT code, 10 runs (377 atoms): 394 to 1,197 s each on 16 vCPUs (Intel Xeon)."]}